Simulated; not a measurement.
{"formula": "BaSc2Sb2O", "space_group": "P4/mmm", "property": "electron–phonon coupling and superconductivity", "method": {"name": "Harmonic phonons and their coupling to the electrons by linear response in PBEsol, with spin–orbit coupling, and then the isotropic Eliashberg equations, with an assumed μ* of 0.13, the conventional value (arXiv:cond-mat/9604124), which we take at the phonons' root mean square energy", "program": "dft", "known_error": "In our tests on 11 heavy superconductors it gave 0.4 to 3.4 times the measured transition temperatures, and typically 0.8 times."}, "notes": ["The mesh of phonons stands for a supercell 12 Å wide. The electrons' smearing of 0.4 eV, with which the phonons were calculated, can hide a weak charge-density wave. For the sums over the Fermi surface, the phonons and their coupling were interpolated onto a much denser mesh.", "With an eighth of the points on the mesh for the Fermi surface, λ comes out within 1%. The full mesh's density of states is within 3% of the converged one. The phonons' own mesh wasn't refined. At q = (0, 0, 0.5), q = (0.5, 0, 0.5) and q = (0.5, 0.5, 0.5) in the reciprocal axes of the cell that is given, where a distortion would double the primitive cell, the phonons are merely interpolated, so an instability there could be missed.", "A transition temperature of zero means that none was found down to 0.1 K.", "It's in PBEsol since we don't run r²SCAN's linear response with spin–orbit coupling."], "caution": "Some of these results are doubtful; see the notes after them.", "values": {"electron_phonon_coupling_lambda": 0.2, "lambda_by_the_element_that_moves": {"Ba": 0.02, "Sc": 0.07, "Sb": 0.06, "O": 0.04}, "three_lowest_branches_share_of_lambda_percent": 14, "most_strongly_coupled_share_of_the_zone_that_gives_half_of_lambda_percent": 25, "superconducting_temperature_K": 0.0, "superconducting_temperature_at_other_mu_star_K": {"0.10": 0, "0.16": 0}, "superconducting_temperature_anisotropic_K": 0.0, "sommerfeld_coefficient_with_phonon_enhancement_mJ_per_K2_per_mol_of_formula_units": 3.7, "states_of_both_spins_at_fermi_level_per_eV_per_atom": 0.22, "plasma_energy_eV": 2.2, "root_mean_square_fermi_speed_1e6_m_per_s": 0.45, "coupling_weighted_logarithmic_mean_phonon_energy_meV": 19, "coupling_weighted_root_mean_square_phonon_energy_meV": 27, "lambda_times_mean_square_phonon_energy_meV2": 140, "phonon_energy_below_which_half_of_lambda_lies_meV": 20, "highest_phonon_energy_meV": 54}, "structure": {"cell": {"a": 4.361, "c": 7.816}, "sites": [["Ba", "1a", 0, 0, 0], ["Sc", "2e", 0, 0.5, 0.5], ["Sb", "2h", 0.5, 0.5, 0.2415], ["O", "1b", 0, 0, 0.5]], "relaxed_in": "r²SCAN+rVV10", "starting_structure": "a calculated one from the Alexandria database"}, "ground_state": {"method": "r²SCAN+rVV10", "program": "dft", "energy_above_hull_meV_per_atom": 20, "magnetic_order": "none"}, "notes_on_the_results": {"notes": ["The values aren't for the structure given, but for the one to which it relaxes again in PBEsol without dispersion forces or spin–orbit coupling, where its volume is 3.4% smaller."]}, "run_times": {"this_property": ["PBEsol single point, 2 runs (6 atoms): 7 s (64 k-points) and 13 s (640 k-points) on 4 vCPUs (Intel Xeon).", "PBEsol relaxation (6 atoms, 294 k-points, 5 steps): 18 s on 4 vCPUs (Intel Xeon).", "PBEsol+SOC DFPT electron–phonon coupling with its ground state, Boltzmann resistivity and Eliashberg equations (6 atoms, 216 k-points, 8-point q-mesh, 8,000-point fine k- and q-mesh): 45 min on 60 vCPUs (Intel Xeon).", "Together these used 45 vCPU-hours."]}}